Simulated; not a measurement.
{"formula": "Cs3As2Br9", "space_group": "P-3m1", "property": "effective masses", "method": {"name": "r²SCAN+rVV10 without spin–orbit coupling or phonons, as the bare bands' conductivity masses, averaged over each edge's carriers at 300 K", "program": "The DFT code and BoltzTraP2 26.3.1", "known_error": "In our tests against HSE06 with spin–orbit coupling, r²SCAN's mean masses were 8% off for the electrons of 12 semiconductors and 13% off for the holes of nine, which were mostly too light."}, "notes": ["A carrier's mass is the harmonic mean over directions.", "The distance to the next band is the least at one k-point, among the states within 0.1 eV of the edge.", "The remaining notes are on the crystal's structure and ground state.", "The gap of a halide in r²SCAN+rVV10 is typically 25 to 35% too narrow, by our tests."], "structure": {"cell": {"a": 7.634, "c": 9.359}, "sites": [["Cs", "1a", 0, 0, 0], ["Cs", "2d", "1/3", "2/3", 0.3245], ["As", "2d", "1/3", "2/3", 0.8114], ["Br", "3e", 0.5, 0, 0], ["Br", "6i", 0.1735, 0.8265, 0.6674]], "relaxed_in": "r²SCAN+rVV10", "starting_structure": "a calculated one from the Open Quantum Materials Database"}, "values": {"electron_mass_mₑ": 0.38, "electron_masses_by_direction_mₑ": {"in the ab plane": 0.36, "along c": 0.44}, "electron_density_of_states_mass_mₑ": 0.42, "effective_density_of_conduction_states_at_300_K_per_cm3": 6.9e+18, "conduction_bottom_at": "Γ", "distance_to_the_next_conduction_band_eV": 0.62, "hole_mass_mₑ": 1.1, "hole_masses_by_direction_mₑ": {"in the ab plane": 2.6, "along c": 0.54}, "hole_density_of_states_mass_mₑ": 2.6, "effective_density_of_valence_states_at_300_K_per_cm3": 1.1e+20, "valence_top_at": "Γ", "distance_to_the_next_valence_band_eV": 0.53}, "ground_state": {"method": "r²SCAN+rVV10", "program": "dft", "energy_above_hull_meV_per_atom": 0, "magnetic_order": "none"}, "notes_on_the_results": {"notes": ["The remaining notes are on the crystal's structure and ground state.", "The crystal's relaxation began in space group P321 with 14 atoms in the primitive cell, and ended within 0.03 Å of the higher symmetry of space group P-3m1."]}, "run_times": {"this_property": ["r²SCAN+rVV10 single point with band energies, 6 runs (14 atoms, 18 k-points): from 8 s (bands at 27 k-points) to 33 s (bands at 320 k-points) on 16 vCPUs (Intel Xeon), summing to 2.1 min.", "r²SCAN+rVV10 single point with band energies (14 atoms, 18 k-points, bands at 1 k-point): 11 s on 4 vCPUs (Intel Xeon).", "BoltzTraP2, band interpolation and Boltzmann transport (14 atoms, 5 bands, 410 irreducible k-points): 9 s on 4 vCPUs (AMD EPYC).", "Together these used 35 vCPU-minutes."]}}